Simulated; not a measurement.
{"formula": "CaAu10Ga2", "space_group": "Fmmm", "property": "plasma frequency and Fermi velocity", "method": {"name": "r²SCAN", "program": "The DFT code and BoltzTraP2 26.3.1", "known_error": "In our tests on 28 metals, its plasma frequencies missed the measured ones by 13% in the median and were mostly too high, most of all in the magnets Fe and FeSn, at 1.7 and 2.6 times the measured."}, "notes": ["BoltzTraP2 interpolated the bands from 1057 irreducible k-points. The sums over the Fermi surface are at 300 K, without spin–orbit coupling. The plasma frequency is Drude's, unscreened. All electrons are taken to have one mean free path λ, which isn't calculated. Correlations that make electrons heavier are left out."], "values": {"plasma_frequency_eV": 4.86, "rms_fermi_velocity_1e5_m_per_s": 7.58, "resistivity_times_mean_free_path_1e-16_ohm_m2": 17.3, "lowest_plasma_frequency_eV": 4.25, "highest_plasma_frequency_eV": 5.22, "resistivity_times_mean_free_path_along_best_axis_1e-16_ohm_m2": 14.5, "resistivity_times_mean_free_path_along_worst_axis_1e-16_ohm_m2": 22.0}, "structure": {"cell": {"a": 5.589, "b": 12.38, "c": 14.193}, "sites": [["Ca", "4a", 0, 0, 0], ["Au", "8e", 0.25, 0.25, 0], ["Au", "16m", 0, 0.1137, 0.3771], ["Au", "16m", 0, 0.1572, 0.1645], ["Ga", "8d", 0.25, 0, 0.25]], "relaxed_in": "r²SCAN", "starting_structure": "a calculated one from the Alexandria database"}, "ground_state": {"method": "r²SCAN", "program": "dft", "energy_above_hull_meV_per_atom": 42, "magnetic_order": "none"}, "notes_on_the_results": {"notes": ["The plasma frequency is 5.22 eV along a, 5.06 along b and 4.25 along c, with a root mean square of 4.86. On their own k-mesh, these sums have 0.30 states per eV and atom at the Fermi level.", "The resistivity times λ is 14.5 × 10⁻¹⁶ Ω m² along a, 16.8 along b and 22.0 along c, with a harmonic mean of 17.3."]}, "run_times": {"this_property": ["r²SCAN single point with band energies, 8 runs (13 atoms, 240 k-points): from 22 s (bands at 69 k-points) to 76 s (bands at 320 k-points) on 16 vCPUs (Intel Xeon), summing to 6.1 min.", "BoltzTraP2, band interpolation and Boltzmann transport, 4 runs (13 atoms, 6 bands): from 8 s (69 irreducible k-points) to 13 s (1,057 irreducible k-points) on 4 vCPUs (AMD EPYC), summing to 40 s.", "Together these used 1.7 vCPU-hours."]}}